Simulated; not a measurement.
{"formula": "Sr2HoCu2GaO7", "space_group": "Ima2", "property": "band gap and magnetic moments under pressure", "method": {"name": "r²SCAN, from cells of slightly less and more volume with the shape and atoms relaxed, at 0 K", "program": "our DFT code", "known_error": "In our tests of r²SCAN on nine mostly stiff crystals without moments, the gap's dE/d ln V was on average 1.0 eV from the measured one and its dE/dP 7 meV per GPa, though a soft crystal's error per GPa can be many times that, and those tests say nothing of a magnet's slopes; none of those tests used our PAW files with 4f in the core."}, "notes": ["With 4f held in the core, the band edges are those of the other electrons, and the real crystal may have a 4f level between them.", "The remaining notes are on the crystal's structure and ground state.", "Ho is calculated as trivalent, with its 4f electrons held in the core, so their moment and levels are left out. Its PAW file is pslibrary's, regenerated with an added f projector that was set by agreement with VASP.", "r²SCAN can choose the wrong magnetic order, or give one to a crystal that really has none."], "caution": "Some of these results are doubtful; see the notes after them.", "values": {"gap_slope_with_pressure_meV_per_GPa": null, "gap_slope_with_log_volume_eV": null, "least_direct_gap_slope_with_log_volume_eV": -0.32, "log_moment_slope_with_log_volume": 0.28, "hydrostatic_bulk_modulus_GPa": 122}, "structure": {"cell": {"a": 22.885, "b": 5.448, "c": 5.358}, "sites": [["Sr", "8c", 0.1506, 0.0148, 0], ["Ho", "4a", 0, 0, 0.0023], ["Cu", "8c", 0.0703, 0.5007, 0.003], ["Ga", "4b", 0.25, 0.5699, 0.9594], ["O", "4b", 0.25, 0.6156, 0.6082], ["O", "8c", 0.0613, 0.2442, 0.2474], ["O", "8c", 0.0635, 0.7553, 0.7585], ["O", "8c", 0.1758, 0.0405, 0.5235]], "relaxed_in": "r²SCAN", "starting_structure": "a calculated one from the Materials Project"}, "ground_state": {"method": "r²SCAN", "program": "our DFT code", "energy_above_hull_meV_per_atom": 0, "band_gap_eV": 0.48, "magnetic_order_without_4f_moments": "antiferromagnetic"}, "notes_on_the_results": {"notes": ["With 2% less and more volume (steps of 0.02 in ln V), and the shape and atoms relaxed, in the same magnetic order, the pressure changes by +2.62 and −2.26 GPa, which is a bulk modulus of 122 GPa. Each 1% of volume changes a by 0.48%, b by 0.28% and c by 0.24%.", "The r²SCAN gap changes by +1 meV when squeezed and by +13 meV when stretched. Those make no single slope. The squeezed side alone gives a dE/d ln V of −0.05 eV and the stretched side 0.64, and neither counts as a result.", "The least direct gap changes by +6 meV when squeezed and by −7 meV when stretched, so its dE/d ln V is −0.32 eV and its dE/dP is 2.7 meV per GPa.", "The integral of the spin density's size, which is 0.11 μB per atom, changes by −0.49% when squeezed and by +0.65% when stretched, so d ln m/d ln V is 0.28.", "A slope of under 1 eV in the volume is within the method's error, so even its sign is unsure.", "The remaining notes are on the crystal's structure and ground state.", "Without a U, the gap in r²SCAN of a compound with moments on an open d shell can be several times too narrow."]}, "run_times": {"this_property": ["Our DFT code, r²SCAN relaxation in a fixed cell, 6 runs (26 atoms, 147 k-points, spin-polarised): from 49 s (1 step) to 3.9 min (5 steps) on 16 vCPUs, summing to 14 min.", "Our DFT code, r²SCAN single point with band energies, 3 runs (26 atoms, 147 k-points, bands at 43 k-points, spin-polarised): 42 to 65 s each on 16 vCPUs (AMD EPYC), summing to 2.6 min.", "Together these used 4.5 vCPU-hours."]}}